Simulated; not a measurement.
{"formula": "K2NbCl4F2", "space_group": "C2/m", "property": "refractive index and optical absorption", "method": {"name": "r²SCAN+rVV10 by independent particles, moved to HSE06's gap, without excitons, local fields, phonons or spin–orbit coupling", "program": "dft", "known_error": "We have no test on magnets, and in our tests on 54 other crystals with direct gaps over 1.2 eV, it missed the refractive index measured below the gap by 3% on average."}, "notes": ["In a magnet one shift for all transitions is crude, and those within an ion's own shell, which colour many such crystals, are missing.", "The onsets share the error of HSE06's gap. In our one test on a magnet of a 4d or 5d metal HSE06's gap was about 2 eV wider than the measured one, and in 44 magnetic insulators of 3d metals it missed by 0.7 eV on average.", "The remaining notes are on the crystal's structure and ground state.", "Without a U, the gap in r²SCAN+rVV10 of a compound with moments on an open d shell can be several times too narrow.", "r²SCAN+rVV10 can choose the wrong magnetic order, or give one to a crystal that really has none."], "caution": "Some of these results are doubtful; see the notes after them.", "structure": {"cell": {"a": 8.561, "b": 9.885, "c": 6.488, "beta": 130.22}, "sites": [["K", "4g", 0, 0.2169, 0], ["Nb", "2c", 0, 0, 0.5], ["Cl", "4h", 0, 0.2481, 0.5], ["Cl", "4i", 0.2902, 0, 0.9852], ["F", "4i", 0.1704, 0, 0.4057]], "relaxed_in": "r²SCAN+rVV10", "starting_structure": "a calculated one, made by putting other elements into a structure from the Materials Project or the Crystallography Open Database and relaxing it with the learned potential PET-OMat"}, "values": {"refractive_index_at_long_wavelengths": 1.71, "electronic_permittivity": 2.91, "refractive_index_at_589_nm": 1.74, "refractive_index_at_589_nm_by_polarisation": {"at 7° from a": 1.66, "along b": 1.78, "nearly perpendicular to the ab plane": 1.79}, "birefringence_at_long_wavelengths": 0.107, "birefringence_at_589_nm": 0.129, "abbe_number": null, "onset_of_direct_absorption_at_1_per_μm_eV": 3.08, "onset_above_band_gap_eV": 0.52, "onset_of_direct_absorption_at_10_per_μm_eV": 3.22, "direct_absorption_at_589_nm_per_μm": 0, "efficiency_of_an_ideal_solar_cell_0.5_μm_thick_by_direct_absorption_percent": 2.1}, "ground_state": {"method": "r²SCAN+rVV10", "program": "dft", "energy_above_hull_meV_per_atom": 0, "magnetic_order": "antiferromagnetic"}, "notes_on_the_results": {"notes": ["Every transition is moved up by 1.28 eV, which makes the least direct gap 2.57 eV, as in HSE06. That is also its band gap.", "The transition across r²SCAN+rVV10's least direct gap is forbidden or nearly so: its Kane energy 2|p|²/m is under 0.01 eV. No transition at that point up to 3.0 eV higher has a mean Kane energy of 1 eV.", "Direct absorption that is under 1 per μm, but can still matter in a thick piece, begins at the least direct gap of 2.57 eV.", "Some polarisation reaches 1 per μm at 3.06 eV, but from 3.32 to 5.19 eV none does, and only at 5.35 eV do they all. The first polarisation lies along b and the last at 7° from a, 90° apart. In between, the strongest absorption falls back to 0.00 per μm, at 3.46 eV.", "Up to 10 eV, the mean ε₂, smoothed by 0.1 eV, has 5 peaks, of which the lowest in energy and the most prominent are 0.58 at 3.2 eV, 2.7 at 6.0 eV, 4.1 at 8.4 eV and 3.2 at 8.9 eV.", "The mean index rises by 0.0333 from 656 to 486 nm, for an Abbe number of 22.2, which doesn't count, since the crystal absorbs at or near those wavelengths.", "Sunlight (AM1.5G) offers 5.4 mA/cm² above the band gap of 2.57 eV, of which a film 500 nm thick on a mirror, with no reflection at its front, absorbs 1.0. With only the radiative loss of a perfect absorber with that gap, a film's efficiency would be 2.1%.", "A weaker band lies below the main absorption, and the onset at 1 per μm may be either's."]}, "run_times": {"this_property": ["HSE06 single point with band energies (18 atoms, 30 k-points, bands at 4 k-points, spin-polarised): 30 s on 16 vCPUs (AMD EPYC).", "r²SCAN+rVV10 single point with independent-particle optics (18 atoms, 100 k-points, 50-point k-mesh for the optics, 161 bands, k·p interpolation between the k-points, spin-polarised): 48 s on 16 vCPUs (AMD EPYC).", "r²SCAN+rVV10 single point with independent-particle optics (18 atoms, 100 k-points, 1 k-point for the optics, 37 empty bands, spin-polarised): 43 s on 16 vCPUs (AMD EPYC).", "Together these used 32 vCPU-minutes."]}}